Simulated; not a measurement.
{"formula": "CaAl2", "space_group": "Fd-3m", "property": "a first look at the mean thermal expansion and, from orthorhombic up, each axis's", "method": {"name": "quasi-harmonic phonons in a learned potential, starting from the crystal as relaxed in r²SCAN", "program": "the learned potential PET-OMAD", "settings": {"potential": "PET-OMAD"}, "run_in": "PET-OMAD", "by_quantity": ["bulk modulus: PET-OMAD, Reuss's bound at 300 K, on a structure that the potential relaxed and DFT didn't", "Grüneisen parameter, linear thermal expansion: PET-OMAD, quasi-harmonic to first order, on a structure that the potential relaxed and DFT didn't, at 300 K", "heat capacity: PET-OMAD, quasi-harmonic to first order, at constant pressure, on a structure that the potential relaxed and DFT didn't, at 300 K", "mean linear thermal expansion: PET-OMAD, quasi-harmonic to first order, on a structure that the potential relaxed and DFT didn't"], "in_general": "The potential, not DFT, relaxes the crystal, whose phonons are calculated with it pulled and pushed. Grüneisen's relation gives the expansion, at the volume of 0 K. A potential's phonons can change erratically with strain. Which axis expands most is often wrong. The potential gives the forces and stresses. Our own scripts relax the crystal and take its compliance and force constants by finite differences, phonopy interpolates those, and the scripts sum over the modes.", "caveats": ["This first-order formula was chosen here over the full quasi-harmonic one because it matched measured expansions better, and this crystal may have been among those compared."]}, "structure": {"origin_choice": 2, "cell": {"a": 7.983}, "sites": [["Ca", "8a", 0.125, 0.125, 0.125], ["Al", "16d", 0.5, 0.5, 0.5]], "relaxed_in": "r²SCAN", "starting_structure": "a measured one from the Crystallography Open Database"}, "values": {"mean_linear_thermal_expansion_at_300_K_by_a_learned_potential_in_10⁻⁶/K": 9.3, "mean_linear_thermal_expansion_from_300_to_1000_K_by_a_learned_potential_in_10⁻⁶/K": 9.9, "mean_Grüneisen_parameter_at_300_K_by_a_learned_potential": 0.82, "thermal_pressure_coefficient_at_300_K_by_a_learned_potential_in_MPa/K": 1.51, "Reuss_bulk_modulus_at_300_K_by_a_learned_potential_in_GPa": "53.3 (and 54.8 at 0 K without vibrations)", "heat_capacity_at_constant_pressure_at_300_K_by_a_learned_potential_in_J/(K·mol_of_atoms)": 23.4, "thermal_expansion_along_a_at_300_K_by_a_learned_potential_in_10⁻⁶/K": 9.3, "thermal_expansion_along_b_at_300_K_by_a_learned_potential_in_10⁻⁶/K": 9.3, "thermal_expansion_along_c_at_300_K_by_a_learned_potential_in_10⁻⁶/K": 9.3}, "notes_on_the_results": {"notes": ["Thermal expansion, quasi-harmonic to first order, in the learned potential PET-OMAD, which learned PBEsol. The potential itself relaxed the crystal, to 20.91 Å³ per atom, and every value here is for that structure, which DFT didn't relax. The phonons are on a dense mesh, with the crystal pulled and pushed a little. It leaves out electrons, spins, defects, melting and other changes of phase, and any anharmonicity beyond the modes' shift with strain.", "At 300 K the mean linear coefficient is 9.3 × 10⁻⁶/K. The mean coefficient is 5.1 at 100 K, 8.4 at 200 K, 9.7 at 400 K, 9.9 at 500 K, 10.0 at 700 K, 10.1 at 1000 K and 10.1 at 1300 K, and averages 9.9 from 300 to 1000 K. The modes and the stiffness are kept as at 0 K, so a real crystal's coefficient usually rises further when hot.", "At 300 K the coefficient is the mean Grüneisen parameter, 0.82, times the heat capacity, 1.84 J/(K cm³), over three times the bulk modulus, 54.1 GPa by Reuss's bound, all at the volume that zero-point motion gives at 0 K. The first two multiply to the thermal pressure coefficient, by which the pressure rises at fixed volume: 1.51 MPa/K.", "The lowest third of the modes, at 135 cm⁻¹ on average and with 55% of their kinetic energy on Ca, have a Grüneisen parameter of 0.59, and add 2.3 × 10⁻⁶/K to the mean coefficient. For the middle third (182 cm⁻¹, 72% on Al) those are 0.52 and 2.0, and for the highest (244 cm⁻¹, 83% on Al) 1.38 and 5.0.", "Zero-point motion changes the static crystal's volume by +0.46%, and warming to 300 K by a further +0.54%. That takes the bulk modulus from the static crystal's 54.8 GPa to 53.3. The heat capacity at 300 K is 23.2 J/(K·mol of atoms) at constant volume, and 23.4 at constant pressure."]}, "run_times": {"this_calculation": ["The learned potential PET-OMAD, relaxation (6 atoms): 10 s on 4 vCPUs (AMD EPYC).", "The learned potential PET-OMAD, relaxation, and quasi-harmonic phonons in supercells (6-atom unit cell): 47 s on 4 vCPUs (AMD EPYC).", "Together these used 3.8 vCPU-minutes."]}}